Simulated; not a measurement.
{"formula": "AgClO4·H2O", "space_group": "Pbca", "property": "refractive index and optical absorption", "method": {"name": "r²SCAN+rVV10 by independent particles, moved to HSE06's gap, without excitons, local fields, phonons or spin–orbit coupling", "program": "dft", "known_error": "In our tests on 54 crystals with direct gaps over 1.2 eV, it missed the refractive index measured below the gap by 3% on average, while Abbe numbers were about a quarter too high, and absorption near the edge was often only half the measured."}, "notes": ["Local fields would lower the index and the absorption most for light polarised perpendicular to its layers. In our tests on four layered semiconductors, that index less the one within the layers was 0.2 to 0.6 too high, so a large birefringence may be half the real one, and a small one many times too small or of the wrong sign.", "The remaining notes are on the crystal's structure and ground state.", "r²SCAN+rVV10 puts Cu's and Ag's filled d levels too high, so such a compound's gap is typically 0.8 to 1.5 eV too narrow, and can close."], "caution": "Some of these results are doubtful; see the notes after them.", "values": {"refractive_index_at_long_wavelengths": 1.67, "electronic_permittivity": 2.78, "refractive_index_at_589_nm": 1.68, "refractive_index_at_589_nm_by_polarisation": {"along a": 1.67, "along b": 1.69, "along c": 1.69}, "birefringence_at_long_wavelengths": 0.025, "birefringence_at_589_nm": 0.025, "abbe_number": 66, "onset_of_direct_absorption_at_1_per_μm_eV": 6.07, "onset_above_band_gap_eV": 1.11, "onset_of_direct_absorption_at_10_per_μm_eV": 7.94, "direct_absorption_at_589_nm_per_μm": 0, "efficiency_of_an_ideal_solar_cell_0.5_μm_thick_by_direct_absorption_percent": 0.0}, "structure": {"cell": {"a": 7.435, "b": 13.096, "c": 8.24}, "sites": [["Ag", "8c", 0.1173, 0.1589, 0.2407], ["H", "8c", 0.1453, 0.6331, 0.5163], ["H", "8c", 0.1561, 0.5298, 0.4232], ["Cl", "8c", 0.1043, 0.6282, 0.8715], ["O", "8c", 0.0099, 0.1923, 0.5286], ["O", "8c", 0.011, 0.5375, 0.8206], ["O", "8c", 0.1386, 0.6029, 0.4083], ["O", "8c", 0.1583, 0.6875, 0.7291], ["O", "8c", 0.2354, 0.1009, 0.9637]], "relaxed_in": "r²SCAN+rVV10", "starting_structure": "a measured one from the Crystallography Open Database"}, "ground_state": {"method": "r²SCAN+rVV10", "program": "dft", "energy_above_hull_meV_per_atom": 112, "magnetic_order": "none"}, "notes_on_the_results": {"notes": ["Every transition is moved up by 1.54 eV, which makes the least direct gap 4.96 eV, as in HSE06. That is also its band gap.", "The transition across r²SCAN+rVV10's least direct gap, at Γ, is forbidden or nearly so: its Kane energy 2|p|²/m is under 0.01 eV. The first transition at that point whose mean Kane energy is 1 eV or more lies 2.89 eV higher.", "Direct absorption that is under 1 per μm, but can still matter in a thick piece, begins at the least direct gap of 4.96 eV.", "Some polarisation reaches 1 per μm at 5.84 eV, and at 6.30 eV all of them do, a spread of 0.46 eV. By axis, it is first reached at 5.84 eV along a, 6.30 eV along b and 6.00 eV along c.", "Up to 12 eV, the mean ε₂, smoothed by 0.1 eV, has peaks of 3.3 at 9.1 eV and 3.7 at 10.5 eV.", "Spin–orbit coupling, which is left out, narrows the band gap by 0.06 eV, and may move the onsets by as much.", "The onsets share the error of HSE06's gap. In our tests on crystals other than halides to which it gave 4 to 6 eV, HSE06 missed 14 measured band gaps by 0.4 eV on average, nearly always too narrow, and 28 edges of absorption by as much, either way.", "The remaining notes are on the crystal's structure and ground state.", "Its volume ends 7% smaller than in the measured structure from which it began. The calculation leaves out thermal and zero-point expansion."]}, "run_times": {"this_property": ["HSE06 single point with band energies (72 atoms, 8 k-points, bands at 4 k-points): 63 s on 32 vCPUs (Intel Xeon).", "r²SCAN+rVV10 single point with independent-particle optics (72 atoms, 24 k-points, 12-point k-mesh for the optics, 418 bands, k·p interpolation between the k-points): 57 s on 16 vCPUs (AMD EPYC).", "r²SCAN+rVV10 single point with independent-particle optics (72 atoms, 24 k-points, 1 k-point for the optics, 104 empty bands): 31 s on 16 vCPUs (AMD EPYC).", "Together these used 57 vCPU-minutes."]}}